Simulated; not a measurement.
{"material": "amorphous Fe₇₉B₁₂Si₉", "nominal_atomic_percent": {"B": 12.0, "Fe": 79.0, "Si": 9.0}, "how_its_cells_were_made": "The learned potential PET-OMat-S 1.0 cooled 4 melts of about 100 atoms (starting temperature 2500 to 2700 K) at 70 to 75 K/ps, with its pressure corrected to DFT's, to 45% of their starting temperature, and then to 300 K in a few ps. VASP, in r²SCAN at one k-point, with collinear spin from a ferromagnetic start, then relaxed each glass's atoms and volume at 0 K. So fast a quench leaves more disorder than a real glass has, and the composition may really crystallise or unmix.", "cell": "Number 2 of 4. One cell's values scatter about the glass's.", "atoms_in_the_cell": {"B": 12, "Fe": 79, "Si": 9}, "structure": {"method": "A learned potential's quench, relaxed in r²SCAN by VASP.", "cubic_cell_side_angstrom": 10.379, "positions_angstrom": {"B": [[6.45, 2.81, 4.19], [5.95, 8.02, 1.63], [4.11, 0.38, 3.37], [6.73, 3.89, 7.51], [0.26, 7.59, 8.77], [4.92, 1.47, 10.26], [9.08, 10.22, 4.8], [3.39, 0.48, 0.05], [6.71, 9.35, 2.55], [0.22, 0.67, 9.55], [7.69, 9.26, 8.71], [6.36, 6.73, 8.17]], "Fe": [[10.18, 4.06, 1.61], [2.24, 1.06, 3.9], [1.77, 7.71, 2.17], [8.47, 7.24, 9.04], [7.36, 7.39, 3.05], [5.68, 5.53, 6.68], [1.92, 5.53, 3.47], [3.99, 7.88, 0.85], [7.38, 1.18, 5.07], [8.24, 2.47, 2.99], [4.44, 3.84, 7.9], [6.13, 7.8, 9.88], [2.09, 0.81, 8.75], [6.8, 1.41, 0.92], [4.89, 3.84, 0.19], [6.07, 0.87, 3.2], [6.98, 9.27, 4.81], [1.07, 5.52, 5.74], [9.73, 1.72, 5.08], [8.14, 6.42, 0.98], [4.38, 6.64, 3.03], [7.86, 4.88, 2.92], [6.31, 2.36, 8.92], [8.42, 0.04, 2.92], [10.01, 4.11, 4.05], [0.24, 6.79, 0.34], [0.34, 5.62, 8.12], [0.72, 9.92, 5.69], [8.39, 0.94, 9.16], [8.09, 5.56, 7.37], [7.76, 3.77, 5.5], [9.48, 0.81, 0.97], [9.93, 3.79, 6.61], [0.18, 1.54, 7.45], [3.27, 2.52, 9.56], [2.4, 4.81, 9.34], [1.44, 2.94, 5.22], [3.5, 4.32, 5.39], [1.01, 7.64, 4.58], [9.17, 8.29, 4.52], [4.77, 0.22, 5.43], [9.81, 7.65, 6.81], [8.57, 6.03, 5.09], [0.35, 2.9, 9.57], [6.69, 5.07, 9.33], [2.23, 7.21, 9.42], [5.65, 2.57, 6.24], [3.15, 1.85, 6.4], [1.88, 7.71, 6.93], [5.97, 10.18, 9.42], [0.83, 9.46, 8.05], [0.54, 9.89, 3.15], [2.85, 9.89, 2.02], [2.03, 3.26, 3.01], [9.93, 6.32, 2.93], [7.61, 9.29, 0.64], [6.59, 0.1, 7.18], [8.57, 3.46, 8.51], [2.87, 9.19, 4.57], [5.77, 4.87, 4.24], [4.48, 0.92, 8.05], [8.9, 9.98, 6.83], [7.33, 7.98, 6.91], [5.11, 10.01, 1.21], [9.6, 8.47, 1.76], [3.46, 6.85, 5.17], [4.35, 2.44, 4.11], [1.38, 9.36, 0.23], [4.94, 8.83, 3.44], [6.03, 3.25, 2.26], [3.67, 9.07, 9.1], [7.76, 3.59, 0.61], [9.55, 9.2, 9.66], [5.82, 5.78, 1.34], [3.89, 1.89, 1.72], [2.96, 5.81, 1.08], [1.53, 1.34, 0.97], [4.5, 6.17, 9.28], [4.8, 8.16, 7.05]], "Si": [[2.12, 3.61, 0.84], [3.17, 5.81, 7.31], [5.92, 7.17, 4.99], [2.95, 9.85, 6.9], [9.28, 5.05, 9.89], [1.84, 3.45, 7.54], [8.15, 1.91, 7.02], [4.03, 4.35, 2.64], [0.14, 1.93, 2.86]]}}, "density": {"method": "The volume that VASP's r²SCAN gave after the learned potential's quench.", "known_error": "Against 31 measured amorphous metals it was 3% high on average, and its root-mean-square error in a change was 9%.", "g_per_cm3": 7.12}}